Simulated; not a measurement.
{"formula": "Y2Mn4Co3C3", "space_group": "C2/c", "property": "Bader charges", "method": {"name": "r²SCAN, with Bader's analysis of the density", "program": "our DFT code", "known_error": "In our tests on over 100 crystals, our DFT code's and VASP's mean charges of an element differed by 0.01 e in the median, and by about 0.3 e at most, in perchlorates, where our DFT code's match a calculation with all the electrons."}, "notes": ["Sites are numbered by element in the order of the structure's list, and are given only where an element's atoms differ by 0.05 e or more.", "A Bader charge is not an oxidation state: in a salt it's usually smaller, and in an alloy it also counts how the atoms share the space.", "Our own script averages the atoms' charges, and gives any maximum of the density on a bond between two like atoms of a non-metal or metalloid to those atoms.", "Electrons between the atoms, as in an electride, count as an atom's unless the density has a maximum there.", "The remaining notes are on the crystal's structure and ground state.", "r²SCAN puts the magnetic metals Cr, Fe and Co too low in energy beside many of their compounds, so one that has been made can seem unstable, most of all where that element is among its competing phases.", "r²SCAN can give a metal moments that are too large, or that the real one lacks, and can choose the wrong order."], "structure": {"cell": {"a": 8.951, "b": 5.184, "c": 13.199, "beta": 102.51}, "sites": [["Y", "8f", 0.0412, 0.0809, 0.876], ["Mn", "8f", 0.1084, 0.4051, 0.0777], ["Mn", "8f", 0.2309, 0.4224, 0.4223], ["Co", "4e", 0, 0.4217, 0.25], ["Co", "8f", 0.2525, 0.3346, 0.7486], ["C", "4c", 0.25, 0.25, 0], ["C", "8f", 0.0916, 0.274, 0.5001]], "relaxed_in": "r²SCAN", "starting_structure": "a calculated one from the Open Quantum Materials Database"}, "values": {"mean_charges_e": {"Y": 1.69, "Mn": 0.72, "Co": -0.59, "C": -1.49}, "charges_of_unlike_sites_e": {"C1": -1.54, "C2": -1.46}, "mean_basin_volumes_Å3": {"Y": 13.3, "Mn": 10.6, "Co": 16.2, "C": 10.7}}, "ground_state": {"method": "r²SCAN", "program": "our DFT code", "energy_above_hull_meV_per_atom": 190, "magnetic_order": "antiferromagnetic"}, "run_times": {"this_property": ["Our DFT code, r²SCAN single point with Bader charges (24 atoms, 297 k-points, spin-polarised): 7.2 min on 16 vCPUs (Intel Xeon)."]}}